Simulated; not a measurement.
{"formula": "RhPdIn2", "space_group": "P4/mmm", "property": "Bader charges", "method": {"name": "r²SCAN, with Bader's analysis of the density", "program": "our DFT code", "known_error": "In our tests on over 100 crystals, our DFT code's and VASP's mean charges of an element differed by 0.01 e in the median, and by about 0.3 e at most, in perchlorates, where our DFT code's match a calculation with all the electrons."}, "notes": ["A Bader charge is not an oxidation state: in a salt it's usually smaller, and in an alloy it also counts how the atoms share the space.", "Our own script averages the atoms' charges, and gives any maximum of the density on a bond between two like atoms of a non-metal or metalloid to those atoms.", "Electrons between the atoms, as in an electride, count as an atom's unless the density has a maximum there."], "values": {"mean_charges_e": {"Rh": -0.71, "Pd": -0.6, "In": 0.65}, "mean_basin_volumes_Å3": {"Rh": 18.3, "Pd": 18.3, "In": 15.6}}, "structure": {"cell": {"a": 3.155, "c": 6.813}, "sites": [["Rh", "1a", 0, 0, 0], ["Pd", "1b", 0, 0, 0.5], ["In", "2h", 0.5, 0.5, 0.2442]], "relaxed_in": "r²SCAN", "starting_structure": "a calculated one from the Alexandria database"}, "ground_state": {"method": "r²SCAN", "program": "our DFT code", "energy_above_hull_meV_per_atom": 17, "magnetic_order": "none"}, "run_times": {"this_property": ["Our DFT code, r²SCAN single point with Bader charges (4 atoms, 3,072 k-points): 21 s on 4 vCPUs (AMD EPYC)."]}}